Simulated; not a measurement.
{"step": "CH3N* → CH3* + N*", "face": "HfN(100)", "about": "Part of a network of reactions for the thermal atomic layer deposition of HfN on itself. The slab was cut from the crystal at rev-vdW-DF2's lattice (a = 4.529 Å), and is 6.9 Å thick, with its lowest 50% of atoms held and Hf and N outermost. In rev-vdW-DF2 it had the lowest surface energy of 6 endings with the film's own formula, of 6 low-index faces that aren't polar, each in its smallest cell. In rev-vdW-DF2's tests of this slab with Cl, CO and an adatom, a finer k-mesh than the energies' moved an energy of adsorption by up to 0.02 eV (1.1%), a wider cell (where the site was the same) by 0.01 eV (0.6%), and more held layers by 0.07 eV (3.0%), where the percentages are of those energies' mean size. Its low work function can bring the program's warning of density in the vacuum, but 7.5 Å more vacuum moved the energies of NH₃, NH₂ and Br by at most 0.001 eV (0.1% of their binding). Vibrations are taken on a rigid slab, so by the reduced mass the stretch of a bond to one of its N, other than H's, can be a quarter or more too low.", "method": "Plane-wave PAW DFT in our DFT code. rev-vdW-DF2 made the structures and vibrations, from starts that learned potentials proposed, and r²SCAN+rVV10, optB88-vdW and RPBE are single points on those structures. optB88-vdW is close kin to rev-vdW-DF2, so their agreement shows little, and RPBE has no dispersion, so it binds large fragments too weakly. A star marks what is adsorbed. Each fragment is alone in its cell on a clean face, where a film that grows is crowded and rough. Energies are electronic, with no zero-point energy unless they say so. The slab is Hf40N40, with its lowest 40 atoms held, in a cell of 1.03 nm² by 22.5 Å, with a dipole correction. Its k-mesh is 2×2 shifted for structures and 3×3 for energies, which are extrapolated from a Gaussian smearing of 0.2 eV. Each energy had a search for lower electronic states. rev-vdW-DF2's also tested for a magnet, and the other methods have spin only where it found one. Wavenumbers are with the slab held still, so by the reduced mass the stretch of a bond to one of its atoms is too low, by up to about half where that atom is much the lighter. Reactants and products are each at their lowest found, and apart, from runs that aren't among those timed here. Atoms count as bonded within 1.22 times the sum of their covalent radii plus 0.1 Å, and hollows of different stacking aren't told apart.", "search": "The learned potential PET-MAD began 18 scans and 40 guesses with the bonds half made, and refined the lowest, which it also tried at 24 other places. Another learned potential climbed from 32 copies of the lowest tops. DFT tried 3 of the lowest paths, and a lower one may exist. Moves between sites and conformers are taken to be faster than the step. One calculator jumped between all these structures, which is the likely cause of any warning on its trajectory's energy.", "known_errors": ["Against 15 barriers of small molecules on Ru, Rh, Ir and NiAl, derived from measurements (three are those of functionals that match molecular beams, one of them RPBE), the mean absolute error was 0.41 eV (46% of the mean size) in rev-vdW-DF2, 0.50 (55%) in r²SCAN+rVV10, 0.35 (39%) in optB88-vdW and 0.16 (18%) in RPBE. On average rev-vdW-DF2 put the 7 from the gas 0.56 eV (77%) too low, the 5 splittings on the surface 0.29 eV (31%) too low and the 3 recombinations 0.28 eV (22%) too high. In rev-vdW-DF2, 29 differences between them of over 0.2 eV (0.87 on average) were 58% off, and 86% had the right sign. So rev-vdW-DF2 missed our pass mark (0.2 eV and 25%, with differences under 50% off and 85% right in sign). RPBE met it. Trends between faces are barely tested. No measured case had a halogen, a precursor or a large ligand, or was on Mo or a silicide.", "A random 162 steps were searched again on PET-MAD alone, about three times as hard and from another seed. In rev-vdW-DF2 its top was over 0.1 eV lower (about 14% of a typical barrier) in 24, and that much higher in 11. Only 10 of the lower ones were converged saddles that lead to the products, and those were at most 0.5 eV lower.", "As a test of the program alone, VASP made r²SCAN+rVV10 single points on the same structures for 1099 steps of smaller fragments without spin. Its barriers differed from our DFT code's by a mean 0.004 eV (0.6% of their mean size), and by at most 0.03."], "outcome": "The top is a saddle that was converged on DFT's forces, with a negative curvature along its mode. DFT relaxations from its two sides gave the structures before and after it. Those could stop at 0.05 eV/Å, so either may be a shelf and no true minimum.", "top_above_the_reactants_eV": {"rev-vdW-DF2": 2.05, "r²SCAN+rVV10": 2.09, "optB88-vdW": 2.04, "RPBE": 2.46, "range": "0.42 eV, 19% of their mean size (0.05 eV without RPBE)"}, "reaction_energy_eV": {"rev-vdW-DF2": 0.51, "r²SCAN+rVV10": 0.21, "optB88-vdW": 0.38, "RPBE": 0.62, "range": "0.41 eV, 95% of their mean size (0.30 eV without RPBE)", "signs": "agree"}, "rates": {"about": "By transition-state theory, at kT/h over the highest in free energy of the top and the two sides, with no tunnelling, diffusion or count of equivalent paths. Where two fragments meet, a constant is per site, and is to be multiplied by both coverages. The adsorbate's atoms vibrate harmonically on a rigid slab, with imaginary modes and those under 50 cm⁻¹ raised to that, which understates the entropy of what is loosely bound.", "°C": [200, 300, 400], "forward": {"rev-vdW-DF2_zero_point_change_to_the_top_eV": -0.12, "rev-vdW-DF2_prefactor_over_the_top_at_300_°C_per_s": "5.7e+11", "log10_rate_constant_per_s": {"rev-vdW-DF2": [-8.9, -5.3, -2.7], "r²SCAN+rVV10": [-9.3, -5.6, -2.9], "optB88-vdW": [-8.8, -5.2, -2.6], "RPBE": [-13.2, -8.8, -5.7], "range": [4.4, 3.6, 3.1], "range_without_RPBE": [0.5, 0.4, 0.3]}}, "backward": {"rev-vdW-DF2_zero_point_change_to_the_top_eV": -0.02, "rev-vdW-DF2_prefactor_over_the_top_at_300_°C_per_s": "1.1e+12", "log10_rate_constant_per_s": {"rev-vdW-DF2": [-4.2, -1.4, 0.6], "r²SCAN+rVV10": [-7.8, -4.3, -1.9], "optB88-vdW": [-5.5, -2.5, -0.3], "RPBE": [-7.4, -4.0, -1.6], "range": [3.6, 2.9, 2.5], "range_without_RPBE": [3.6, 2.9, 2.5]}}}, "in_rev-vdW-DF2": {"apart": {"CH3N*": "N to 1 Hf", "CH3*": "C to 1 Hf", "N*": "N to 2 Hf"}, "along_the_path": {"before": {"eV_against_the_top_on_the_structures_mesh": -1.89, "parting_C1–N5_Å": 1.45, "bonded": "N to 2 Hf"}, "top": {"eV_against_the_top_on_the_structures_mesh": 0.0, "parting_C1–N5_Å": 2.12, "bonded": "C to 1 Hf; N to 2 Hf"}, "after": {"eV_against_the_top_on_the_structures_mesh": -1.52, "parting_C1–N5_Å": 3.77, "bonded": "C to 1 Hf; N to 2 Hf"}}, "at_the_top": {"bonds_to_the_slab_Å": {"C1–Hf(s)": [2.45], "N5–Hf(s)": [2.04, 2.12]}, "own_bonds_Å": {"C1–H2": 1.12, "C1–H3": 1.11, "C1–H4": 1.09}, "bader_charge_e": -1.37, "bader_charges_e": {"C1": -0.21, "H2": -0.11, "H3": -0.01, "H4": 0.05, "N5": -1.08}, "work_function_eV": {"clean": 2.87, "with_it": 3.26}, "d_band_centre_of_the_bonded_atoms_when_clean_eV": 1.44, "largest_move_of_a_slab_atom_Å": 0.39, "wavenumbers_cm-1": "510i 147 195 220 315 362 545 562 686 1095 1285 1405 2672 2907 3055", "structure_Å": "C1 0.00 0.00 2.34; H2 0.40 -1.03 2.16; H3 0.83 0.68 2.62; H4 -0.68 -0.08 3.19; N5 -1.71 0.99 1.59; Hf(s) -0.20 1.24 0.24; Hf(s) -3.05 0.31 0.10"}}, "run_times": ["a search for a fragment's poses with the learned potential PET-MAD (85 atoms): 144 s on 16 vCPUs (AMD EPYC).", "a search for a step's saddles with the learned potential PET-MAD (85 atoms): 1,276 s on 16 vCPUs (AMD EPYC).", "rev-vdW-DF2 search for a saddle and its ends in our DFT code, with the learned potential PET-MAD choosing the steps, 2 runs (85 atoms): 1,914 to 2,534 s each on 16 vCPUs (Intel Xeon).", "rev-vdW-DF2 relaxation of a slab in our DFT code (80 atoms): 41 s on 16 vCPUs (AMD EPYC).", "rev-vdW-DF2 single point on a slab in our DFT code, with a search for lower electronic states, 3 runs (80 to 85 atoms): 29 to 1,525 s each on 16 vCPUs (AMD EPYC, Intel Xeon).", "r²SCAN+rVV10 single point on a slab in our DFT code, with a search for lower electronic states, 2 runs (80 to 85 atoms): 269 to 399 s each on 16 vCPUs (Intel Xeon).", "optB88-vdW single point on a slab in our DFT code, with a search for lower electronic states, 2 runs (80 to 85 atoms): 164 to 188 s each on 16 vCPUs (Intel Xeon).", "RPBE single point on a slab in our DFT code, with a search for lower electronic states, 2 runs (80 to 85 atoms): 51 to 169 s each on 16 vCPUs (AMD EPYC, Intel Xeon).", "searches for saddles and their ends with a learned potential, and not DFT (85 atoms): 33 s on one shared H100.", "rev-vdW-DF2 force constants of an adsorbate by finite differences in our DFT code (85 atoms): 921 s on 16 vCPUs (Intel Xeon)."]}